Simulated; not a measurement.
{"formula": "BaY2CuO5", "space_group": "Pnma", "property": "relaxed structure and ground state", "method": {"name": "BLYP", "program": "dft", "in_general": "The crystal is relaxed with density functional theory in a plane-wave PAW code, using BLYP, a GGA functional, with spin. DFT starts from a learned potential's guess (PET-MAD or PET-OMat) where that lies near the starting structure, and from the starting structure too where the guess goes far. A few collinear magnetic orders are tried wherever a moment survives, and the relaxation keeps the starting symmetry unless such an order lowers it. All this is at 0 K, for perfectly ordered crystals, without zero-point energy, spin–orbit coupling, a Hubbard U or long-range dispersion forces."}, "structure": {"cell": {"a": 12.357, "b": 5.759, "c": 7.378}, "sites": [["Ba", "4c", 0.0951, 0.25, 0.0667], ["Y", "4c", 0.2145, 0.25, 0.6106], ["Y", "4c", 0.427, 0.25, 0.8947], ["Cu", "4c", 0.3384, 0.25, 0.2766], ["O", "4c", 0.4025, 0.25, 0.5869], ["O", "8d", 0.07, 0.5056, 0.6564], ["O", "8d", 0.2292, 0.004, 0.3536]], "relaxed_in": "BLYP", "starting_structure": "a measured one from the Crystallography Open Database", "before_relaxation": {"space_group": "Pnma", "cell": {"a": 12.179, "b": 5.659, "c": 7.132}, "sites": [["Ba", "4c", 0.0952, 0.25, 0.0698], ["Y", "4c", 0.2118, 0.25, 0.6163], ["Y", "4c", 0.4261, 0.25, 0.8958], ["Cu", "4c", 0.3406, 0.25, 0.2873], ["O", "4c", 0.3996, 0.25, 0.5801], ["O", "8d", 0.0675, 0.5072, 0.6655], ["O", "8d", 0.2276, 0.0044, 0.3562]]}}, "values": {"volume_Å3_per_atom": 14.59, "density_g_per_cm3": 5.8, "formation_energy_eV_per_atom": -2.815, "band_gap_eV": 0.84, "least_direct_gap_eV": 0.85, "magnetic_order": "antiferromagnetic", "net_spin_moment_μB_per_formula_unit": 0.0, "largest_atomic_spin_moment_μB": 0.53}, "measured": ["Measured at 293 K: a = 12.179 Å, b = 5.659 Å and c = 7.132 Å (Hsu et al., Acta Crystallographica B, 1996; COD 2101545). The relaxed volume is 6.8% larger. In the measured cell, the relaxed fractional coordinates put every atom within 0.09 Å of its measured place."], "notes_on_the_results": {"notes": ["Relaxed BaY₂CuO₅: space group Pnma, 36 atoms in the primitive cell, 14.59 Å³ per atom, 5.80 g/cm³", "Neighbours: Ba has 11 O at 2.64 to 3.38 Å and 2 Cu at 3.38 Å. Y1 has 7 O at 2.33 to 2.42 Å. Y2 has 7 O at 2.29 to 2.44 Å and 1 Cu at 3.02 Å. Cu has 5 O (2 at 2.01, 2 at 2.04 and 1 at 2.42 Å) and 2 Y at 2.90 and 3.02 Å [CuO₅ square pyramid]. O1 has 2 Y at 2.29 and 2.33 Å, 1 Cu at 2.42 Å and 3 Ba (1 at 2.64 and 2 at 2.88 Å). O2 and O3 have 1 Cu at 2.01 to 2.04 Å, 3 Y at 2.33 to 2.44 Å and 2 Ba at 3.04 to 3.38 Å. The shortest Y–Y distance is 3.36 Å, Ba–Y 3.67 Å and Ba–Ba 3.84 Å.", "Formation energy: −2.815 eV per atom, from bcc Ba (space group Im-3m), hcp Y (space group P6_3/mmc), fcc Cu (space group Fm-3m) and O₂ molecules.", "Magnetism: antiferromagnetic, with no net moment. Spins are opposed in half of the Cu–Cu pairs at 5.17 Å and in all at 5.76 Å. The spins form alternating (011) layers, 4.5 Å apart. The moments within atomic spheres, whose radii are about 0.4 of each atom's shortest bond and so grow with it, are Cu ±0.53, O2 ±0.09, O3 ±0.10 μB.", "This is the lowest state found from 14 collinear starts. On the structure relaxed from parallel spins, rougher runs with fewer k-points give the states these energies in meV per Cu, by the share of Cu–Cu pairs that are opposed: this order (half at 5.17 Å, half at 5.92 Å, none at 6.19 Å and all at 7.38 Å), −16.2; half at 5.17 Å, half at 5.92 Å, none at 6.19 Å and none at 7.38 Å, −16.1; none at 5.17 Å, all at 5.92 Å, all at 6.19 Å and none at 7.38 Å, −12.0; half at 5.17 Å, half at 5.92 Å, half at 6.19 Å and all at 7.38 Å, −11.8; all at 5.17 Å, none at 5.92 Å, all at 6.19 Å and none at 7.38 Å, −9.6; parallel, 0. With the full k-points, and relaxed only where that promised a gain, this state lies 16.6 meV per Cu below parallel spins. This order promised next to none, so its structure is the one to which the parallel start relaxed. The list leaves out further states, from −11.8 up.", "Band gap (BLYP): 0.84 eV, indirect. The least direct gap is 0.85 eV. That is in the zone of the magnetic cell, which is twice as large as the crystal's primitive cell and folds its bands."]}, "run_times": {"this_calculation": ["The learned potential PET-MAD, first guess at the structure, which DFT may not use (36 atoms): 17 s on 4 vCPUs (AMD EPYC).", "BLYP single point, 9 runs (36 atoms): from 11 s (24 k-points, light settings) to 61 s (24 k-points, spin-polarised, light settings) on 4 vCPUs, summing to 5.9 min.", "BLYP single point, 14 runs (spin-polarised): from 13 s (36 atoms, 24 k-points, light settings) to 46 s (36 atoms, 96 k-points) on 16 vCPUs, summing to 6.3 min.", "BLYP relaxation (36 atoms, 40 k-points, spin-polarised, 7 steps): 94 s on 16 vCPUs (Intel Xeon).", "BLYP single point with band energies, 3 runs (72 atoms, 45 k-points, spin-polarised): from 77 s (bands at 10 k-points) to 3.2 min (bands at 48 k-points) on 16 vCPUs, summing to 6.1 min.", "Together these used 4.1 vCPU-hours."]}}